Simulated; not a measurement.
{"film": "amorphous In–Ga oxide (In:Ga = 1:5)", "defect": "one added H", "method": "Plane-wave PAW DFT in VASP 6.6.1, with the potentials In_d, Ga_d_GW, Zn, O and H, at 450 eV, in a periodic amorphous cell of about 72 metal atoms, made self-consistent at the one k-point (¼, ¼, ¼). Each run begins with a rough one in PBEsol, which in a charged cell gives a BRMIX warning, as it starts from neutral atoms. Every run is a single point at a structure that r²SCAN relaxed in our DFT code, in a cell that a learned potential had quenched. A defect's structure is a minimum from a search about one site. It needn't be the lowest there, nor its charge the stable one. The cell has one defect for about 100 O, and a uniform background cancels any charge. Its O are matched to the perfect film's by the least movement, which also names any vacant site, and a distance from the defect is from the nearest of that site and its H. r²SCAN and LAK are meta-GGAs, and HSE06 is a screened hybrid. A shift is a core electron's binding energy, as XPS sees it, less its element's mean in the perfect cell. An initial-state shift has no hole, and is that of the depth of r²SCAN's 1s level, for the metals too. A shift with the hole comes from the cost in total energy of taking an electron from one atom's O 1s, In 3d, Ga 2p or Zn 2p shell and out of the cell, while the valence electrons relax, without spin, and the atoms and the other core electrons are held. That cost less the 1s level's depth is set against its mean over eight O, or two atoms of that metal, drawn at random from the perfect cell, and the difference is added to the initial-state shift. A defect's cell is aligned with the perfect one on the levels of the half of the atoms that lie furthest from the defect. The atoms described are any hydroxyl's O, the nearest metal to any H on metal and, where electrons are trapped, the nearby metal or pair of metals whose spheres gain most s electrons in r²SCAN. Beside an H, those must also match the metals that hold the electrons in our DFT code. If that leaves no O or no metal, the most changed one is added, which is that within 4 Å whose 1s level the defect moves most, up or down. In, Ga and Zn count as bonded to O within 2.65, 2.35 and 2.5 Å, and to H within 2.45, 2.2 and 2.25, and H to O within 1.3.", "film's_making": "The film is modelled by 8 cubic, periodic and stoichiometric cells of 180 atoms, with no surface and no hydrogen of their own. A learned potential cooled each from a melt, at 10 K/ps from 1,900 to 700 K, at no pressure. r²SCAN relaxed the cells to zero pressure, though a cube keeps a shear stress of about 1 GPa, and aged them: it put a vacancy (neutral, and +2) or a proton at each O, or a hydride beside each metal atom, relaxed, undid that and relaxed again, and kept any form that was over 0.04 eV lower with no O–O or metal–metal bond. A wider search can still find lower ones. A sputtered or ALD film isn't made so, and its structure may differ.", "known_errors": "An initial-state shift can have the wrong sign beside a defect: in our first 450 or so defects, r²SCAN's hole added 0.4 to 1.0 eV at a hydroxyl, and took 0.3 to 1.0 eV from a metal with trapped electrons, 0.2 ± 0.1 from a hydride's metal and 0.1 ± 0.2 from an O beside a vacancy. Beside a charged defect that was alone, with no free carriers, the shifts would be roughly 0.2 eV higher for each positive charge and lower for each negative one, which can be 100% of them, and that isn't added. The few drawn atoms leave the zero of the shifts with a hole unsure by about 0.04 eV, or 8% of a shift of 0.5 eV. In five defects' cells, a cutoff of 600 eV or four k-points moved r²SCAN's shifts by at most 0.01 eV, or 2% of their mean size. Between gases, such shifts were within about 5% of those of PySCF with all electrons, though each metal had only two or three gases. No larger cell was tried, and no second code has repeated a film.", "lab_check": "Against hydroxyls' measured O 1s shifts in eight crystalline hydroxides and oxyhydroxides, r²SCAN's were 14% (0.16 eV) off on average, mostly too small, which passes our bar of 25%. LAK's and HSE06's were 12% off. In amorphous InGaZnO₄, ZnGa₂O₄ and ZnAl₂O₄, seven separations of O 1s from a metal's line, less the same in that metal's own oxide, were 92% (0.23 eV) off in r²SCAN, which misses that bar, though the sources themselves scatter by 0.1 to 0.3 eV. The shifts of metal–metal bonds in GaSe and InSe had the right sign and were 33% too small, but are too few for a test. No shift at a vacancy or a hydride was checked.", "series": "XPS shifts: added H atoms in amorphous In–Ga oxide (In:Ga = 1:5)", "cell": {"name": "cell 7, site 80", "atoms_with_no_defect": "In12 Ga60 O108", "side_Å": 12.94, "film's_density_g/cm³": 5.5}, "charge": "−1", "hydrogen_is": "H on metal", "atoms_within_4_Å_of_the_defect_or_described_below,_by_their_numbers_in_this_cell,_xyz_in_Å": "H 180: 0.00 0.00 0.00; Ga 69: 0.11 0.58 -1.51; In 3: 0.64 0.94 1.67; O 151: -0.95 2.10 -1.23; O 136: 2.43 0.91 0.54; O 72: 1.18 -2.15 1.02; O 132: -0.70 -0.72 -2.54; O 109: -0.67 -0.29 2.64; O 129: -2.80 0.17 -0.50; O 80: 1.82 0.91 -2.07; In 8: -2.43 -1.56 -1.68; O 135: 0.79 3.02 1.37; Ga 17: 3.26 0.17 -1.06; Ga 27: 0.32 -3.48 0.09; Ga 60: -2.80 1.99 -1.06; In 5: 0.16 -2.16 2.90; O 150: -1.40 -3.35 -0.65; O 172: 3.45 -1.58 -0.41; Ga 48: 3.06 -1.83 1.47; Ga 46: -3.83 -0.60 0.79", "about_this_form": ["This form came from a search for H on metal, which usually isn't the lowest at this charge: in r²SCAN a hydroxyl beside a metal–metal bond is often lower."], "atoms": [{"line": "O 1s of atom 109", "is": "the most changed O within 4 Å", "neighbours_(and_how_many_O_each_metal_has)": "Ga at 1.87 Å (5 O), In at 2.04 Å (4 O), In at 2.07 Å (6 O)", "from_the_defect_Å": 2.73, "in_the_perfect_film": "Ga at 1.88 Å (5 O), In at 2.01 Å (4 O), In at 2.09 Å (6 O)", "moved_from_there_Å": 0.15, "initial-state_shift_in_r²SCAN_eV": -0.13, "of_which_the_change_from_the_perfect_film_eV": -0.27, "shift_with_the_hole_eV": {"r²SCAN": -0.26, "LAK": -0.28, "HSE06": -0.27}}, {"line": "Ga 2p of atom 69", "is": "the nearest metal to an H on metal", "neighbours": "O at 1.83, 1.84 and 1.87 Å; H at 1.62 Å; nearest metal Ga at 3.08 Å", "from_the_defect_Å": 1.62, "in_the_perfect_film": "O at 1.81, 1.85, 1.87 and 1.94 Å; nearest metal Ga at 2.70 Å", "moved_from_there_Å": 1.05, "initial-state_shift_in_r²SCAN_eV": -0.04, "of_which_the_change_from_the_perfect_film_eV": -0.12, "shift_with_the_hole_eV": {"r²SCAN": -0.19, "LAK": -0.23, "HSE06": -0.21}}], "other_atoms_within_4_Å": {"columns": "the atom (and its neighbours), its distance from the defect in Å, its initial-state shift in r²SCAN, and the change in that from the perfect film, in eV", "rows": ["In 3 (4 O and 1 H, was 4 O) 2.02 0.09 -0.12", "O 151 (Ga3) 2.61 -0.17 -0.05", "O 136 (InGa2) 2.65 -0.70 -0.11", "O 72 (InGa2) 2.65 -0.67 0.05", "O 132 (InGa2) 2.73 0.03 -0.25", "O 129 (InGa2) 2.84 0.09 -0.06", "O 80 (Ga3) 2.90 -0.34 0.07", "In 8 (6 O) 3.34 -0.22 -0.10", "O 135 (InGa2) 3.41 0.15 -0.13", "Ga 17 (5 O) 3.44 -0.39 -0.01", "Ga 27 (5 O) 3.50 -0.36 0.08", "Ga 60 (5 O) 3.60 -0.04 -0.04", "In 5 (6 O) 3.62 -0.73 0.00", "O 150 (In3Ga) 3.69 0.20 0.00", "O 172 (InGa2) 3.82 -0.81 0.05", "Ga 48 (5 O) 3.85 -0.43 0.08", "Ga 46 (4 O) 3.96 0.09 0.03"]}, "initial-state_shifts_in_r²SCAN_of_the_cell's_108_O": {"mean_change_from_the_perfect_film_of_the_10_within_4_Å_eV": -0.07, "greatest_eV": {"here": 1.13, "at_the_same_sites_in_the_perfect_film": 1.1}, "number_over_+0.8_eV": {"here": 5, "at_the_same_sites_in_the_perfect_film": 4}}, "rough_addition_to_the_shifts_beside_the_defect_if_it_were_alone,_with_no_background_or_free_carriers,_as_a_point_charge_in_the_film's_calculated_static_permittivity_eV": -0.22, "mean_seconds_for_one_hole_on_16_vCPUs,_with_the_last_two_starting_from_r²SCAN's_orbitals": {"the start in PBEsol": 265, "r²SCAN": 397, "LAK": 580, "HSE06": 2846}, "run_times": ["r²SCAN ground state, with core levels and field gradients, in VASP, 2 runs (180 to 181 atoms): 538 to 568 s each on 16 vCPUs (Intel Xeon).", "single points with a core hole in r²SCAN, then LAK, then HSE06, in VASP, 2 runs (181 atoms): 3,148 to 5,034 s each on 16 vCPUs (AMD EPYC, Intel Xeon).", "LAK ground state, with core levels and field gradients, in VASP (181 atoms): 1,786 s on 16 vCPUs (Intel Xeon).", "HSE06 ground state, with core levels and field gradients, in VASP (181 atoms): 3,189 s on 16 vCPUs (AMD EPYC)."]}